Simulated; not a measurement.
{"formula": "Pd7GeP2", "space_group": "I4/mmm", "property": "optical response and colour of a metal", "method": {"name": "r²SCAN", "program": "dft", "known_error": "In our tests on 21 metals, its reflectance near 633 nm missed the measured one by 4 percentage points in the median, but by 19 to 28 in copper, TiN and AuAl₂, and in an earlier test by 38 in VN."}, "notes": ["The spectrum is that of independent particles, without local fields or spin–orbit coupling. The free electrons' damping isn't calculated, but taken as 0.1 eV. The transitions between bands are smeared by 0.1 eV, and their lifetimes, which would smooth peaks and dips, are left out.", "A reflectance is a flat surface's at normal incidence, and the colour is that of its mirror reflection in daylight. They and ε are means over polarisations. The film is free-standing and has that mean ε, and the sunlight is AM1.5G. The sphere is far smaller than the wavelength, and a value for a range is a mean over photon energy.", "The lowest plasmon is taken as the first energy at which ε₁ rises through zero with an ε₂ under 2, or under 5 if that zero is sharp. The strongest peak of energy loss can lie far higher. Over 8 eV ε₁ often grazes zero, so the plasmon can be many eV wide, and another zero could have counted. Its energy hasn't been tested against measurement."], "values": {"unscreened_plasma_energy_of_free_electrons_eV": 3.9, "least_unscreened_plasma_energy_over_polarisations_eV": 2.72, "polarisation_of_plasmon_and_onset": "across c", "lowest_plasmon_eV": 16.97, "interband_onset_eV": null, "reflectance_percent": {"450 nm": 48, "550 nm": 58, "633 nm": 60, "650 nm": 61}, "permittivity_at_633_nm": {"ε1": -5.8, "ε2": 20}, "interband_ε2": {"0.5 eV": 41, "0.75 eV": 30, "1 eV": 55, "1.25 eV": 36, "1.5 eV": 28, "2 eV": 19, "3 eV": 11, "5 eV": 7.7}, "plasmonic_quality_−ε1/ε2_at_633_nm": 0.29, "colour_CIELAB": {"L*": 81, "a*": -2, "b*": 9, "C*": 9}, "sunlight_absorbed_by_an_opaque_piece_percent": 40, "daylight_through_a_10_nm_film_percent": 25, "width_of_hyperbolic_range_eV": 0.0, "absorption_of_a_small_sphere_in_water_um2_per_um3": {"400 to 700 nm": 19, "700 to 1350 nm": 4.6}, "mean_interband_ε2_from_800_to_2500_nm": 37}, "structure": {"cell": {"a": 3.932, "c": 19.47}, "sites": [["Pd", "2a", 0, 0, 0], ["Pd", "4d", 0, 0.5, 0.25], ["Pd", "8g", 0, 0.5, 0.1032], ["Ge", "2b", 0, 0, 0.5], ["P", "4e", 0, 0, 0.1723]], "relaxed_in": "r²SCAN", "starting_structure": "a guess, made by putting other elements into a known structure and scaling its cell"}, "ground_state": {"method": "r²SCAN", "program": "dft", "energy_above_hull_meV_per_atom": 63, "magnetic_order": "none"}, "notes_on_the_results": {"notes": ["The free electrons' plasma energy is 3.90 eV (4.4 across c and 2.7 along c). The plasmon is given for light polarised across c, where the crystal conducts best. That polarisation's ε₁ first rises through zero at 0.87 eV, but with an ε₂ of 35 that is too damped to count as a plasmon. The lowest zero that is sharp, or has little loss, is the plasmon at 16.97 eV.", "Up to 8 eV, the mean ε₂ of the transitions between bands has a local peak of 58 at 1.0 eV. For light polarised across c, the ε₂ of the transitions between bands is already over 1 at 0.3 eV, the lowest energy that is looked at, so no onset is given. A clear window, in which it stays under 1 just above the plasmon, is looked for only where the plasmon lies under 5 eV.", "At 633 nm, by axis, ε is −2.9 + 21i across c and −12 + 18i along c. Depending on the polarisation, it reflects 57% across c and 67% along c, a contrast of 10 points.", "The absorption of a small sphere of it in water has no strong, clear peak between 0.5 and 5 eV, but rises to 60 μm² per μm³ by 5 eV. The sphere's plasmon needs ε₁ near −3.5 and a small ε₂.", "From 4.53 eV to 5.29 eV, ε₁ is negative for one polarisation and positive for another, and that is the widest of several such stretches. But to count as hyperbolic it has to be larger in size than ε₂ in both, and no such range is 0.05 eV wide. Within that stretch it comes nearest at 4.68 eV, where ε is −1.1 + 8.0i across c and 0.99 + 7.1i along c."]}, "run_times": {"this_property": ["r²SCAN single point with independent-particle optics (10 atoms, 512 k-points, 162 bands, k·p interpolation between the k-points): 1.7 min on 4 vCPUs (AMD EPYC)."]}}